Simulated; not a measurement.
{"property": "binding of a point defect to a dislocation", "host": "AlAs", "host_structure": "zinc-blende", "dislocation": "perfect 60° dislocation", "burgers_vector": "1/2⟨110⟩, 4.02 Å long", "line": "⟨110⟩", "glide_plane": "{111}", "core": "Al core", "form": "glide set, with a 5/7 ring and a single period (rings as seen along the line)", "defect": "interstitial Cu", "series": ["Interstitials at the perfect 60° dislocation (Al core) in AlAs, by defect", "Interstitial Cu at the dislocations of AlAs, by dislocation"], "definition": "The defect's energy in the perfect crystal less that at its best place found at the core, each over the same cell without it, so that a positive value means attraction. The defect is defined by the atoms added and removed, and may take any shape. The main value has the Fermi level at the middle of each method's own gap, and on each side the charge that HSE06 makes stable there, among those found. The cores' own bands keep their filling.", "cell": "A periodic cell of 576 atoms, 16.1 Å long along the line, has two straight dislocations of opposite sign. Each lies 20 Å from the nearest other, and the cell was strained to cancel its mean stress, except along the line. They were begun undissociated, and the cell is too small for widely split partials. The two cores are chemically unlike, and can carry opposite charges, which shifts each one's electrostatic potential. One dislocation takes the defect.", "method": "Plane-wave PAW DFT in our DFT code, at 0 K, with no vibrations or spin–orbit coupling. Every run has a cutoff of 330 eV (the middle of its fade, and below the program's default for many elements), with our DFT code's larger frozen core for As, and Gaussian smearing of 0.01 eV. r²SCAN relaxed the structures, at its own lattice. The values in HSE06 and a dielectric-dependent r²SCAN hybrid (12.1% exact exchange, which is 1/ε∞ in r²SCAN) are single points on those. Each supercell's energy follows our DFT code's search for lower electronic states, magnetic ones included. The reference is a perfect supercell of 576 atoms with the same length along the line. Forces are under 0.02 eV/Å, at the k-point (¼, ¼, ¼). Charged cells have Kumagai and Oba's correction, with r²SCAN's static permittivity (a mean of 10.3), and the two cells are aligned by the potential at the atoms farthest from the cores. A charge counts only where our own test finds its carriers bound to the defect, and not spread through the cell or along a core. A carrier that only a hybrid's own relaxation would trap is missed.", "search": "At the core the learned potential PET-MAD made 96 relaxations, from unlike hollows and other places and from random leaps. At each charge of the main search another learned potential relaxed 76 starts. In 320 more in all, the interstitial had changed places with a near atom. DFT relaxed 35 structures: the lowest of those, and at other charges its own lowest and some with a bond opened, and some for their likeness to the crystal's best. The perfect crystal was searched likewise, with 17 in DFT.", "known_errors": "This kind of calculation missed its small check against measurements. In Si, r²SCAN binds neutral O 44% and neutral B 90% more strongly than measured, and neutral Au 53% more weakly, though measurements average over sites. A weaker check of sites, mostly against images of nitride alloys, passed with 9 of 10: in eight cases in GaN, AlN and diamond (four from one experiment) r²SCAN puts the solute on the observed side of the core, as its size alone would, and in GaN it picks the dislocation that gathers more Al, but not the one that gathers more Mg. Binding energies in other hosts, and the charge levels, are unchecked. In 15 repeats, a cell with 1.8 times the atoms changed r²SCAN's binding by 0.025 eV (3%) on average, and by up to 0.08 eV (20%) for a charged dopant in GaAs. In 5, a longer line changed it by 0.016 eV (1%) on average. In 29 random cases, two searches from different seeds, one twice as wide and neither with exchanges of atoms, gave main values within 0.05 eV in 25. For a vacancy and an interstitial in SiC they differed by 0.6 and 0.7 eV (19 and 66%). In 6 cases the energy at some charge differed by over 0.1 eV, so the other charges and the levels are less sure. On 67 bindings in 14 semiconductors, r²SCAN in VASP differed by 0.024 eV (2%) on average, and at most by 0.18 eV (43%), for Cu in InP. That leaves out five in which VASP ended in another spin state, and those in which it gave no value. In 58 tests of r²SCAN, PBEsol and RPBE on small cells, these settings gave forces within 0.5% of those at 600 eV with the default cores.", "doubts": ["A charged defect's binding here includes the electrostatic potential of a charged line, which depends on the distance to the other core, and in a real crystal on its screening."], "charge": {"at_the_core": -1, "in_the_perfect_crystal": 1}, "binding_energy_eV": {"r²SCAN": 0.74, "HSE06": 0.37, "dielectric-dependent r²SCAN hybrid": 0.55}, "agreement": "All find attraction. They span 0.37 eV, or 67% of their mean size.", "by_charge": {"+3": {"r²SCAN at the core": "changes the other dislocation's bonds, probably by passing carriers to it", "r²SCAN in the perfect crystal": "leaves holes in a band"}, "+1": {"r²SCAN at the core": "4 Al + 2 As at 2.48–2.72 Å, 0.0 μB", "r²SCAN in the perfect crystal": "4 As + 6 Al at 2.49–2.89 Å, 0.0 μB", "binding_eV": {"r²SCAN": 0.34, "HSE06": 0.17}}, "0": {"r²SCAN at the core": "4 Al + 2 As at 2.44–2.70 Å, 1.0 μB", "r²SCAN in the perfect crystal": "4 Al + 3 As at 2.44–2.98 Å, 1.0 μB", "binding_eV": {"r²SCAN": 1.53, "HSE06": 1.46}}, "−1": {"r²SCAN at the core": "4 Al + 1 As at 2.40–2.56 Å, 0.0 μB", "r²SCAN in the perfect crystal": "4 Al + 3 As at 2.42–2.61 Å, 0.0 μB", "binding_eV": {"r²SCAN": 2.53, "HSE06": 2.57}}, "−2": {"r²SCAN at the core": "3 Al + 1 As at 2.37–2.47 Å, 1.0 μB, but not stable while the clean core is neutral, so the core itself may hold these carriers", "r²SCAN in the perfect crystal": "not calculated"}, "−3": {"r²SCAN at the core": "2 As + 2 Al at 2.36–2.48 Å, 0.0 μB, but not stable while the clean core is neutral, so the core itself may hold these carriers", "r²SCAN in the perfect crystal": "leaves electrons in a band"}}, "charge_levels": {"about": "Transitions between the charges that count, in eV above the perfect crystal's valence edge, so with no shallow, hydrogen-like ones. HSE06 has only the charges that r²SCAN makes stable, or nearly so, in or near its gap, at the core or in the crystal. The core's are given only within the window in which the clean core stays neutral, as judged by the clean array's bands and by opening or forming a bond to trap two carriers, with like trials of one.", "r²SCAN": {"crystal's_gap": 1.81, "in_the_perfect_crystal": {"+1/−1": 1.8}, "window": [0.4, 1.21], "at_the_core": {"+1/0": 0.62, "0/−1": 0.79}, "binding_eV_with_the_Fermi_level_at_the_window's_ends": [0.34, 1.35]}, "HSE06": {"crystal's_gap": 2.09, "in_the_perfect_crystal": "none found", "window": [0.43, 1.48], "at_the_core": {"+1/0": 0.87, "0/−1": 1.02}, "binding_eV_with_the_Fermi_level_at_the_window's_ends": [0.17, 1.24]}}, "by_place": {"about": "r²SCAN's binding at each unlike place that it relaxed, with the charge +1 there and in the perfect crystal.", "columns": ["x from the core's middle (Å)", "y", "the clean site's volume (% over the crystal's)", "nearest atoms", "binding (eV)"], "rows": [[1.0, -0.6, 10.5, "4 Al + 2 As at 2.48–2.72 Å", 0.34], [0.7, 1.0, 5.6, "4 Al + 2 As at 2.43–2.92 Å", 0.34], [-0.2, 1.6, 3.3, "4 Al + 3 As at 2.42–2.90 Å", 0.32], [2.8, 5.6, -4.5, "4 As + 6 Al at 2.47–2.95 Å", 0.01], [-2.0, -4.6, 7.0, "3 As + 3 Al at 2.42–2.71 Å", -0.03], [-2.3, -4.4, 7.1, "4 As + 5 Al at 2.50–3.09 Å", -0.04], [4.9, -4.4, 2.3, "4 As + 6 Al at 2.49–3.02 Å", -0.05]]}, "structures_in_r²SCAN": {"about": "Of the main states. Atoms are given in Å from the guest, with z along the line, and at the core y normal to {111}. The crystal's nearest neighbours are 2.46 Å apart. An interstitial's clean site is the six nearest atoms of the clean cell. A Löwdin charge depends on its basis, and suits only a comparison of the two places.", "clean_core": {"period_ang": 4.02, "in_8.03_ang_of_line": {"rings_of_3_4_5_or_7_atoms": {"5": 2, "7": 6}, "atoms_without_their_four_usual_neighbours": {"Al bonded to 1 Al and 2 As": 2, "Al bonded to 1 Al and 3 As": 2}}, "shortest_and_longest_bonds_ang": {"Al–As": [2.38, 2.64], "Al–Al": [2.53, 2.53]}, "least_and_greatest_bond_angle_deg": [92, 141]}, "at_the_core": {"ang_from_the_core's_middle": 1.1, "side": "level with its middle", "clean_site's_Voronoi_volume_percent_over_the_crystal's": 8.1, "electron's_potential_energy_at_the_clean_site_over_the_far_atoms'_eV": 0.01, "nearest_atoms": "4 Al + 1 As at 2.40–2.56 Å", "host_atoms_that_moved_over_0.3_bonds": 1, "Lowdin_charge_e": 0.71, "moment_added_to_the_cell_muB": 0.0, "charge_correction_eV": 0.07, "atoms": ["Cu 0.00 0.00 0.00", "Al 1.48 0.50 -1.82", "Al -1.35 0.72 1.86", "Al -1.18 0.68 -2.02", "As 2.35 -0.64 0.20", "Al 1.20 0.42 2.22", "Al 1.47 -2.99 -0.01", "As -1.61 2.98 0.87", "As -3.31 -0.58 1.37", "As 1.78 2.88 -1.46", "As -1.10 -3.59 -0.26", "Al 0.66 3.72 0.59", "As -3.15 -0.54 -2.65", "As 1.72 2.81 2.55", "Al -2.51 -2.92 1.68"]}, "in_the_perfect_crystal": {"nearest_atoms": "4 As + 6 Al at 2.49–2.89 Å", "host_atoms_that_moved_over_0.3_bonds": 0, "Lowdin_charge_e": 0.83, "moment_added_to_the_cell_muB": 0.0, "charge_correction_eV": 0.07, "atoms": ["Cu 0.00 0.00 0.00", "As 0.00 -2.49 0.00", "As -1.18 0.83 -2.04", "As 2.35 0.83 0.00", "As -1.18 0.83 2.04", "Al 2.36 -1.66 0.00", "Al -1.18 -1.66 2.04", "Al 1.18 1.67 2.04", "Al -1.18 -1.67 -2.04", "Al 1.18 1.67 -2.04", "Al -2.36 1.67 0.00"]}}, "run_times": ["r²SCAN relaxation of the host alone in the dipole's cell, with a search for lower electronic states, in our DFT code (576 atoms): 31 s on one H100.", "a search of a defect's sites and shapes, with the learned potential PET-MAD, 2 runs (576 atoms): 269 to 826 s each on 16 vCPUs (AMD EPYC).", "r²SCAN relaxation of the defect in the dipole's cell, with a search for lower electronic states, in our DFT code, 35 runs (577 atoms): 49 to 382 s each on one H100.", "relaxations with a learned potential, and not DFT, 18 runs (577 atoms): 5 to 24 s each on one shared H100.", "r²SCAN relaxation of the host after the guest has left, in the dipole's cell, with a search for lower electronic states, in our DFT code, 7 runs (576 atoms): 32 to 52 s each on one H100.", "HSE06 single point of the defect in the dipole's cell, with a search for lower electronic states, in our DFT code, 5 runs (577 atoms): 64 to 75 s each on one H100.", "HSE06 single point of the host alone in the dipole's cell, with a search for lower electronic states, in our DFT code (576 atoms): 49 s on one H100.", "r²SCAN relaxation of carriers that the clean core traps, in the dipole's cell, with a search for lower electronic states, in our DFT code, 6 runs (576 atoms): 59 to 169 s each on one H100.", "HSE06 single point of carriers that the clean core traps, in the dipole's cell, with a search for lower electronic states, in our DFT code, 3 runs (576 atoms): 52 to 53 s each on one H100.", "dielectric-dependent r²SCAN hybrid single point of the defect in the dipole's cell, with a search for lower electronic states, in our DFT code (577 atoms): 81 s on one H100.", "dielectric-dependent r²SCAN hybrid single point of the host alone in the dipole's cell, with a search for lower electronic states, in our DFT code (576 atoms): 70 s on one H100.", "r²SCAN relaxation of the host alone in the perfect supercell, with a search for lower electronic states, in our DFT code (576 atoms): 24 s on one H100.", "r²SCAN relaxation of the defect in the perfect supercell, with a search for lower electronic states, in our DFT code, 17 runs (577 atoms): 38 to 73 s each on one H100.", "HSE06 single point of the defect in the perfect supercell, with a search for lower electronic states, in our DFT code, 3 runs (577 atoms): 61 to 78 s each on one H100.", "HSE06 single point of the host alone in the perfect supercell, with a search for lower electronic states, in our DFT code (576 atoms): 50 s on one H100.", "dielectric-dependent r²SCAN hybrid single point of the defect in the perfect supercell, with a search for lower electronic states, in our DFT code (577 atoms): 76 s on one H100.", "dielectric-dependent r²SCAN hybrid single point of the host alone in the perfect supercell, with a search for lower electronic states, in our DFT code (576 atoms): 72 s on one H100."]}